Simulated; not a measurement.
{"formula": "Y2Mo3O12", "space_group": "C2/c", "property": "relaxed structure and formation energy", "method": {"name": "r²SCAN", "program": "dft", "known_error": "On oxides and halides in our tests, it missed measured formation enthalpies by 0.07 eV per atom and volumes by 1% on average. Its competing phases and elements may have used any of our builds. Put on one zero, their energies agreed within 0.13 meV per atom in nine of ten, but about one magnetic run in fifty ended in another state."}, "notes": ["A learned potential took the relaxation's first steps, and DFT finished it. No distortion of lower symmetry was looked for, except any that an order of spins or orbitals brings, so the crystal may be unstable against one.", "The hull is built from a list of measured and predicted phases of these elements, in the same method. Most of those were relaxed by a learned potential and then loosely by DFT, which in a few left the potential's cell as it was.", "In our tests the cohesive energies of 22 transition metals missed by 0.4 eV per atom on average, and a compound carries its elements' errors in proportion.", "A label such as Mo1 counts that element's sites, in the structure's order.", "The formation energy is relative to hcp Y (ferromagnetic in r²SCAN, unlike the real metal; the moments lower that metal by about 40 meV per Y atom), bcc Mo and O₂ molecules.", "In a wide-gap oxide of Ti, V, Nb, Ta, Mo or W, the gap in r²SCAN is typically 0 to 15% below the measured edge of absorption, by our tests."], "structure": {"cell": {"a": 7.497, "b": 11.298, "c": 11.361, "beta": 109.1}, "sites": [["Y", "8f", 0.1667, 0.1229, 0.0907], ["Mo", "4e", 0, 0.8707, 0.25], ["Mo", "8f", 0.1487, 0.3886, 0.5598], ["O", "8f", 0.0523, 0.4622, 0.9144], ["O", "8f", 0.0526, 0.2823, 0.4462], ["O", "8f", 0.1282, 0.2079, 0.8907], ["O", "8f", 0.1368, 0.0454, 0.4569], ["O", "8f", 0.17, 0.04, 0.7199], ["O", "8f", 0.2363, 0.3139, 0.704]], "relaxed_in": "r²SCAN", "before_relaxation": {"source": "a guess, made by putting other elements into another crystal's structure, and relaxing or resizing it with learned potentials", "space_group": "C2/c", "cell": {"a": 7.517, "b": 11.326, "c": 11.325, "beta": 109.28}, "sites": [["Y", "8f", 0.1664, 0.1231, 0.0904], ["Mo", "4e", 0, 0.8722, 0.25], ["Mo", "8f", 0.15, 0.3868, 0.5619], ["O", "8f", 0.0477, 0.4608, 0.9115], ["O", "8f", 0.0514, 0.2819, 0.4465], ["O", "8f", 0.1264, 0.2079, 0.8905], ["O", "8f", 0.1384, 0.0449, 0.4568], ["O", "8f", 0.1698, 0.0387, 0.72], ["O", "8f", 0.2411, 0.3107, 0.7052]]}}, "values": {"formation_energy_eV_per_atom": -2.73, "energy_above_hull_meV_per_atom": 0, "cohesive_energy_eV_per_atom": 6.21, "band_gap_eV": 3.58, "gap_is_direct": false, "least_direct_gap_eV": 3.62, "density_g_per_cm3": 4.8, "volume_Å3_per_atom": 13.37, "magnetic_order": "none", "dimensions_of_bonding": 3, "is_polar": false, "nearest_neighbours_Å": {"Mo–O": 1.74, "Y–O": 2.32}, "neighbours": {"Y": "8 O at 2.32 to 2.42 Å [YO₈ triangular dodecahedron]", "Mo1": "4 O (2 at 1.74 and 2 at 1.81 Å) [MoO₄ tetrahedron, angles 104 to 121°]", "Mo2": "5 O (4 at 1.74 to 1.84 and 1 at 2.30 Å) [2 more O at 2.97 Å]", "O1": "2 Mo at 1.83 and 2.30 Å and 1 Y at 2.33 Å", "O2, O5 and O6": "1 Mo at 1.74 to 1.77 Å and 1 Y at 2.32 to 2.38 Å", "O3 and O4": "1 Mo at 1.81 to 1.84 Å and 2 Y at 2.33 to 2.42 Å"}, "shortest_distances_of_other_pairs_Å": {"Mo–Mo": 3.34, "Y–Mo": 3.66, "Y–Y": 3.85}, "lowest_mixture_of_other_formulas": [{"formula": "Y2Mo4O15", "space_group": "P2_1/c", "share_of_atoms": 0.824, "formation_energy_eV_per_atom": -2.607, "structure_is_from": "the Materials Project"}, {"formula": "Y2MoO6", "space_group": "C2/c", "share_of_atoms": 0.176, "formation_energy_eV_per_atom": -3.21, "structure_is_from": "the Materials Project"}], "energy_above_that_mixture_meV_per_atom": -16}, "measured": ["Measured on Y2(MoO4)3 (tetragonal, P-421m): density 4.79 g/cm³.", "Measured on Y2Mo3O12 (phase not stated): optical gap 4.1 eV (undoped, sol-gel sample, absorbs water, optical absorption).", "Measured on Y2Mo3O12 (P-421m): volume 16.54 Å³/atom (293 K, diffraction)."], "notes_on_the_results": {"notes": ["Through its 8 O, Y shares edges with 2 Y and 1 Mo, and corners with 7 Mo. Through its 4 O, Mo1 shares corners with 6 Y. Through its 5 O, Mo2 shares edges with 1 Y and 1 Mo, and corners with 4 Y.", "Another structure of this formula, a measured one (COD 7054113) in space group Pba2, lies 7 meV per atom above the crystal.", "The relaxed crystal is itself among the listed phases, one built by analogy with a form of Sm₂Mo₃O₁₂.", "No moments survive from a start with parallel spins.", "The band gap is indirect, from a point near k = (0.74, 0, −0.23) to Γ. The least direct gap lies at Γ. Here k is in the reciprocal axes of the conventional cell."]}, "run_times": {"relaxation_and_ground_state": ["The learned potential PET-MAD, first guess at the structure, which DFT may not use (34 atoms): 19 s on 4 vCPUs (AMD EPYC).", "r²SCAN single point, 2 runs (34 atoms): 12 s (24 k-points, spin-polarised) and 17 s (96 k-points) on 16 vCPUs (AMD EPYC).", "r²SCAN relaxation (34 atoms, 24 k-points, 8 steps): 25 s on 16 vCPUs (AMD EPYC).", "r²SCAN single point with band energies, 3 runs (34 atoms, 24 k-points): from 9 s (bands at 10 k-points) to 31 s (bands at 77 k-points) on 16 vCPUs (AMD EPYC), summing to 51 s.", "Together these used 29 vCPU-minutes."]}}